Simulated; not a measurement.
{"formula": "YbS", "space_group": "Fm-3m", "property": "phonon-limited electrical resistivity", "method": {"name": "An attempt at harmonic phonons and their coupling to the electrons by linear response in r²SCAN, without spin–orbit coupling, and then at the Boltzmann equation, whose result our own script scales to the converged plasma energy", "program": "dft", "known_error": "In our tests it gave 0.35 to 1.6 times the measured resistivities of 37 compounds, and typically 0.85 times, but no crystal in those tests has f electrons among its bands. Those runs had passed the checks that this one failed."}, "notes": ["The DFT code relaxed the crystal again in r²SCAN, where its volume is the same. Linear response gave its harmonic phonons and their coupling to the electrons, on a mesh that stands for a supercell 16 Å wide. The electrons' smearing of 0.4 eV, with which the phonons were calculated, can hide a weak charge-density wave. For the sums over the Fermi surface, the phonons and their coupling were interpolated onto a much denser mesh.", "The remaining notes are on the crystal's structure and ground state.", "r²SCAN binds trivalent Yb too weakly, by about 0.6 eV for each Yb atom beyond its usual error, and divalent YbCl₂ by 0.4, in our tests against measurement."], "caution": "Some of these results are doubtful; see the notes after them.", "structure": {"cell": {"a": 5.558}, "sites": [["Yb", "4a", 0, 0, 0], ["S", "4b", 0.5, 0.5, 0.5]], "relaxed_in": "r²SCAN", "starting_structure": "a measured one from the Crystallography Open Database"}, "values": {"resistivity_300K_microohm_cm": null}, "ground_state": {"method": "r²SCAN", "program": "dft", "energy_above_hull_meV_per_atom": 0, "magnetic_order": "none"}, "notes_on_the_results": {"notes": ["No value is given. It is a semimetal or a poor metal, with a plasma energy of 1.3 eV in r²SCAN, whose few carriers depend too much on the functional and the mesh.", "The run's numbers follow all the same. They may be far off.", "By the Boltzmann equation, phonons give a perfect crystal 18.9 μΩ cm at 300 K.", "Carriers, in r²SCAN: a plasma energy of 1.31 eV, 0.44 states per eV per atom at the Fermi level, and a root mean square speed of 0.18 × 10⁶ m/s. The density of states is averaged over much less than 0.1 eV, and a mean over that range differs from it.", "Scattering: λ = 0.02, and λ_tr = 0.04 with each collision counted by how much it turns the current. Half of λ_tr comes from phonons under 30.0 meV. The lifetime, by Drude's formula, is 151 fs.", "In μΩ cm, the resistivity is 1207 λ_tr over the square of the plasma energy in eV, times 0.92 for how fully 300 K excites the phonons, and times 0.79 for the rest: the current favours the states that scatter least, and the bands change within kT of the Fermi level. With only the temperature and the phonons' excitation changed, as in Ziman's formula, it rises by 0.389% per K at 300 K, and falls to 2.02 μΩ cm at 77 K, where that formula errs high. Half of the resistivity at 77 K comes from phonons under 11.7 meV.", "The mean free path, weighted by the current, is 36.5 nm. A square wire 8 nm wide along an edge of the cubic cell would have 82.5 μΩ cm, if its walls scatter every electron diffusely. Wires in other directions may differ: in our two tests on cubic metals, they gave up to 7% more in NiAl, and about twice as much in ReO₃.", "By Drude's formula, the resistivity is scaled from the plasma energy on the Fermi surface's mesh to the converged one. The mean free path isn't scaled, and its change with the mesh isn't given. With an eighth of the points on the mesh for the Fermi surface, the resistivity comes out 24% higher, and the wire's differs by 2%. That is usually mostly the coarser mesh's own error, and no error bar. The full mesh's density of states is within 3% of the converged one. The phonons' own mesh wasn't refined. The usual correction of the interpolated phonons, from a finer mesh of k-points, couldn't be had, so they are interpolated plainly, which can put λ a fifth or more off.", "r²SCAN treats the f electrons of Yb as ordinary band electrons, which is wrong where they are nearly localised. Their repulsion, which is left out, makes them heavier and scatters the carriers, so the real resistivity may be several times higher. Semilocal functionals put Yb's filled 4f levels too high, which makes metals of some of its compounds that are really insulators, and this may be one. Spin–orbit coupling is left out, which may matter with Yb.", "The remaining notes are on the crystal's structure and ground state.", "Its volume ends 6% smaller than in the measured structure from which it began, which is beyond the usual error.", "r²SCAN puts ytterbium's filled 4f states too high, which often closes a gap. In that functional the crystal's electrons nearly fill whole bands, so the real one may well be a semiconductor.", "Spin–orbit coupling takes the ground state's density of states at the Fermi level from 0.51 to 1.00 per eV per atom. So large a change may come from a sharp peak, and is then unreliable."]}, "run_times": {"this_property": ["r²SCAN single point (2 atoms, 6×6×6 k-mesh): 3 s on 4 vCPUs (Intel Xeon).", "r²SCAN relaxation, 2 runs (2 atoms, 2 steps): 5 s (13×13×13 k-mesh) and 7 s (17×17×17 k-mesh) on 4 vCPUs.", "r²SCAN DFPT electron–phonon coupling with its ground state, Boltzmann resistivity and Eliashberg equations (2 atoms, 12×12×12 k-mesh, 4×4×4 q-mesh, 30×30×30 fine k- and q-mesh): 35 min on 16 vCPUs (Intel Xeon).", "Together these used 9.3 vCPU-hours."]}}